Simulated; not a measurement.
{"formula": "HgSe", "space_group": "F-43m", "property": "the optical frequencies, with the atoms that move in each", "method": {"name": "lattice dynamics at Γ, starting from the crystal as relaxed in optB88-vdW", "program": "VASP 6.6.1", "run_in": "optB88-vdW", "as_run": ["VASP calculated the vibrations at Γ from displacements in optB88-vdW, for the relaxed crystal."], "in_general": "The harmonic frequencies at the zone centre of the primitive cell are calculated in the ground state's own method and magnetic order, for a metal or an insulator. They leave out the longitudinal shift, anharmonicity and the rest of the zone, so they can't show that a crystal is stable. Against 15 or more crystals' measurements, r²SCAN's and HSE06's highest frequency was typically 2 or 3% off, more if soft. Our DFT code gives the force constants, or VASP the forces on displaced atoms, from which our own scripts take them. The scripts impose the crystal's symmetry and the acoustic sum rule, and find the modes."}, "notes": ["VASP calculated the vibrations at Γ from displacements in optB88-vdW, for the relaxed crystal."], "values": {"lowest_optical_vibration_at_Γ_in_cm⁻¹": 115, "highest_vibration_at_Γ_without_the_longitudinal_shift_in_cm⁻¹": 115}, "structure": {"cell": {"a": 6.247}, "sites": [["Hg", "4a", 0, 0, 0], ["Se", "4c", 0.25, 0.25, 0.25]], "relaxed_in": "optB88-vdW", "starting_structure": "a measured one from the Crystallography Open Database"}, "notes_on_the_results": {"notes": ["Optical vibrations at Γ in cm⁻¹: 115 (×3). Its kinetic energy is 72% Se and 28% Hg.", "Each element's frequency in cm⁻¹, if one of its atoms moved in every primitive cell, all in step, with the other atoms held, as a root mean square over sites and directions: Hg 61 and Se 97. The root mean square of all the frequencies at Γ, with the three acoustic ones as zero, is 81 cm⁻¹."]}, "run_times": {"this_calculation": ["VASP, optB88-vdW forces in one displaced cell for Γ phonons, 2 runs (2 atoms, 15×15×15 k-mesh): 2.0 to 2.2 min each on 16 vCPUs (AMD EPYC)."]}}